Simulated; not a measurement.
{"formula": "ZnF2", "space_group": "P4_2/mnm", "property": "relaxed structure and ground state", "method": {"name": "LAK", "program": "VASP 6.6.1", "in_general": "The crystal is relaxed with density functional theory in VASP, a plane-wave PAW code, using LAK, a meta-GGA functional, with spin. DFT starts from a learned potential's guess (PET-MAD or PET-OMat) where that lies near the starting structure, and from the starting structure too where the guess goes far. A few collinear magnetic orders are tried wherever a moment survives, and the relaxation keeps the starting symmetry unless such an order lowers it. All this is at 0 K, for perfectly ordered crystals, without zero-point energy, spin–orbit coupling, a Hubbard U or long-range dispersion forces. VASP gives the energies, forces and stresses, and our own optimiser moves the atoms and the cell, with the stress corrected for the finite cutoff."}, "structure": {"cell": {"a": 4.726, "c": 3.152}, "sites": [["Zn", "2a", 0, 0, 0], ["F", "4f", 0.3033, 0.3033, 0]], "relaxed_in": "LAK", "starting_structure": "a measured one from the Crystallography Open Database", "before_relaxation": {"space_group": "P4_2/mnm", "cell": {"a": 4.704, "c": 3.134}, "sites": [["Zn", "2a", 0, 0, 0], ["F", "4f", 0.3035, 0.3035, 0]]}}, "values": {"volume_Å3_per_atom": 11.73, "density_g_per_cm3": 4.88, "formation_energy_eV_per_atom": -2.774, "band_gap_eV": 4.28, "least_direct_gap_eV": 4.28, "magnetic_order": "none"}, "measured": ["Measured at 293 K: a = 4.704 Å and c = 3.134 Å (O'Toole and Streltsov, Acta Crystallographica B, 2001; COD 2103615). The relaxed volume is 1.5% larger. In the measured cell, the relaxed fractional coordinates put every atom within 0.01 Å of its measured place."], "notes_on_the_results": {"notes": ["Relaxed ZnF₂: space group P4_2/mnm, 6 atoms in the primitive cell, 11.73 Å³ per atom, 4.88 g/cm³", "Neighbours: Zn has 6 F (2 at 2.03 and 4 at 2.05 Å) [ZnF₆ octahedron, angles 80 to 100°]. F has 3 Zn (1 at 2.03 and 2 at 2.05 Å). The shortest Zn–Zn distance is 3.15 Å.", "Formation energy: −2.774 eV per atom, from hcp Zn (space group P6_3/mmc) and F₂ molecules.", "Magnetism: no moments survive from a start with parallel spins.", "Band gap (LAK): 4.28 eV, direct, at Γ."]}, "run_times": {"this_calculation": ["VASP, LAK single point, 2 runs (6 atoms): 47 s (72 k-points, spin-polarised, light settings) and 56 s (300 k-points) on 4 vCPUs (AMD EPYC).", "The learned potential PET-OMat, finite-difference Hessian to precondition DFT's relaxation (6 atoms): 12 s on 4 vCPUs (AMD EPYC).", "VASP, LAK relaxation (6 atoms, 72 k-points, 3 steps): 1.7 min on 4 vCPUs (AMD EPYC).", "VASP, LAK single point with band energies (6 atoms, 175 k-points, bands at 110 k-points): 2.2 min on 4 vCPUs (AMD EPYC).", "Together these used 23 vCPU-minutes."]}}